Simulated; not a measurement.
{"formula": "ZrC", "space_group": "Fm-3m", "property": "the elastic constants, and the bulk, shear and Young's moduli", "method": {"name": "small strains, starting from the crystal as relaxed in revPBE+D3", "program": "our DFT code", "run_in": "revPBE+D3", "as_run": ["Our DFT code strained the relaxed crystal, in revPBE+D3."], "in_general": "The cell is strained slightly along each independent direction, its atoms are relaxed, and the elastic constants are read from the stresses, in the ground state's own method and magnetic order. The moduli are Hill's means for a dense polycrystal at 0 K. They say how a perfect crystal gives at first, and nothing of when it yields or breaks. Our DFT code, VASP or ABINIT gives the forces and stresses, and our own scripts fit the constants to them. Outside our DFT code they also relax the atoms, and they correct VASP's stress for its cutoff."}, "notes": ["Our DFT code strained the relaxed crystal, in revPBE+D3."], "structure": {"cell": {"a": 4.658}, "sites": [["Zr", "4a", 0, 0, 0], ["C", "4b", 0.5, 0.5, 0.5]], "relaxed_in": "revPBE+D3", "starting_structure": "a measured one from the Crystallography Open Database"}, "values": {"bulk_modulus_in_GPa": 236, "shear_modulus_in_GPa": 175, "Young's_modulus_in_GPa": 421}, "notes_on_the_results": {"notes": ["Elastic constants in GPa (atoms relaxed under strains of about 2%): C₁₁ = 512, C₁₂ = 97.3, C₄₄ = 156.", "A polycrystal, by Hill's mean: bulk modulus 236 GPa, shear modulus 175 GPa, Young's modulus 421 GPa, Poisson's ratio 0.20."]}, "run_times": {"this_calculation": ["Our DFT code, revPBE+D3 relaxation in a fixed cell for the elastic constants, 2 runs (2 atoms, 25×25×25 k-mesh, 1 step): 4 to 16 s each on 16 vCPUs (Intel Xeon)."]}}